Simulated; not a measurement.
{"formula": "Sc2ZrCo", "space_group": "Imm2", "property": "magnetic ground state among collinear orders", "method": {"name": "r²SCAN", "program": "dft", "known_error": "On metals of V to Ni other than oxides and halides in our tests, it told rightly whether a magnet has a net moment or is an antiferromagnet in 82 of 96, made strong magnets' net moments 14% too large on average, and gave moments to 13 of 22 that have no magnetic order. Its competing phases and elements may have used any of our builds. Put on one zero, their energies agreed within 0.13 meV per atom in nine of ten, but about one magnetic run in fifty ended in another state."}, "notes": ["The moments are spins alone, and a site's is that within a sphere whose radius is about 0.4 of its atom's shortest bond.", "A label such as Sc1 counts that element's sites, in the structure's order.", "r²SCAN puts the magnetic metals Cr, Fe and Co too low in energy beside many of their compounds, so one that has been made can seem unstable, most of all where that element is among its competing phases.", "Plain r²SCAN's moments in the antiferromagnetic metals that we tested were about right where the measured ones are large, but 1 to 2 μB too high where those are about 2 μB or less. Plain r²SCAN also gives moments, small or large, to many metals that have no magnetic order."], "caution": "Some of these results are doubtful; see the notes after them.", "structure": {"cell": {"a": 3.311, "b": 4.83, "c": 9.919}, "sites": [["Sc", "2a", 0, 0, 0], ["Sc", "2b", 0, 0.5, 0.206], ["Zr", "2a", 0, 0, 0.4115], ["Co", "2b", 0, 0.5, 0.7089]], "relaxed_in": "r²SCAN", "starting_structure": "a calculated one from the Alexandria database"}, "values": {"magnetic_order": "antiferromagnetic", "kind_of_order_is_decided_in_this_method": true, "net_moment_μB_per_formula_unit": 0.0, "site_moments_μB": {"Sc1": [0.12, -0.12], "Sc2": [0.17, -0.17], "Zr": [0.08, -0.08], "Co": [1.27, -1.27]}, "list_of_orders": [{"order": "the ground state's order (spins opposed in none of the Co–Co pairs at 3.31 Å, none at 4.85 Å and all at 5.75 Å)", "energy_meV_per_magnetic_atom": -8.9}, {"order": "spins opposed in none of the Co–Co pairs at 3.31 Å, none at 4.85 Å and half at 5.75 Å", "energy_meV_per_magnetic_atom": -4.1}, {"order": "parallel spins", "energy_meV_per_magnetic_atom": 0}, {"order": "spins opposed in none of the Co–Co pairs at 3.31 Å, all at 4.85 Å and half at 5.75 Å", "energy_meV_per_magnetic_atom": 7.3}, {"order": "spins opposed in all of the Co–Co pairs at 3.31 Å, none at 4.85 Å and half at 5.75 Å", "energy_meV_per_magnetic_atom": 58}]}, "ground_state": {"method": "r²SCAN", "program": "dft", "energy_above_hull_meV_per_atom": 62}, "notes_on_the_results": {"notes": ["By their coarse meshes of k-points, the list's energies can be several meV off.", "Another structure of this formula, one from Alexandria in space group Pnma, lies 13 meV per atom below the crystal.", "Spins are parallel out to 4.83 Å, and opposed in all of the Co–Co pairs at 5.76 Å and in none at 5.86 Å. The spins form alternating (001) layers, 5.0 Å apart.", "This is the lowest state found from ten collinear starts. The list's distances and energies, per Co, are from rougher runs with fewer k-points, on the structure relaxed from parallel spins. With the two compared states relaxed and with the full k-points, this state lies 10.6 meV per Co below parallel spins. The list leaves out further states, from +41 up."]}}